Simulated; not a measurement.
{"formula": "La2Ir4Sb3As", "space_group": "P-4m2", "property": "relaxed structure and formation energy", "method": {"name": "r²SCAN", "program": "our DFT code", "known_error": "On compounds other than oxides and halides in our tests, it missed measured formation enthalpies by 0.06 eV per atom and volumes by 1.6% on average. Its competing phases and elements may have used any of our builds. Put on one zero, their energies agreed within 0.13 meV per atom in nine of ten, but about one magnetic run in fifty ended in another state."}, "notes": ["A learned potential took the relaxation's first steps, and DFT finished it. No distortion of lower symmetry was looked for, except any that an order of spins or orbitals brings, so the crystal may be unstable against one.", "The values with spin–orbit coupling rest on a further run, with no atom moved. All the others leave it out. In our tests on six compounds, our DFT code and VASP differed by 0.01 eV per atom on average in the coupling's effect on the formation energy.", "The hull is built from a list of measured and predicted phases of these elements, in the same method. Most of those were relaxed by a learned potential and then loosely by DFT, which in a few left the potential's cell as it was.", "In our tests the cohesive energies of 22 transition metals missed by 0.4 eV per atom on average, and a compound carries its elements' errors in proportion.", "The states at the Fermi level are averaged over about 0.1 eV.", "A label such as Ir1 counts that element's sites, in the structure's order.", "Our list of phases has no other structure of this formula, so none was compared."], "values": {"formation_energy_eV_per_atom": -0.778, "energy_above_hull_meV_per_atom": 42, "cohesive_energy_eV_per_atom": 5.46, "band_gap_eV": 0.0, "states_at_fermi_level_per_eV_per_atom": 0.52, "unenhanced_sommerfeld_coefficient_mJ_per_K2_per_mol_of_atoms": 1.24, "density_g_per_cm3": 11.71, "volume_Å3_per_atom": 21.09, "magnetic_order": "none", "formation_energy_with_spin_orbit_eV_per_atom": -0.759, "band_gap_with_spin_orbit_eV": 0.0, "states_at_fermi_level_with_spin_orbit_per_eV_per_atom": 0.56, "dimensions_of_bonding": 3, "is_polar": false, "nearest_neighbours_Å": {"Ir–As": 2.54, "Ir–Sb": 2.54, "La–Sb": 3.4}, "neighbours": {"La": "6 Sb at 3.40 Å, 2 As at 3.40 Å and 8 Ir (4 at 3.45 and 4 at 3.50 Å)", "Ir1 and Ir2": "4 Sb at 2.67 Å, 4 Ir at 3.17 Å and 4 La at 3.50 Å", "Ir3": "3 Sb (2 at 2.54 and 1 at 2.59 Å), 2 As at 2.54 Å and 4 La at 3.45 Å", "Sb1": "4 Ir at 2.54 Å and 4 La at 3.40 Å", "Sb2": "5 Ir (1 at 2.59 and 4 at 2.67 Å) and 4 La at 3.40 Å", "As": "4 Ir at 2.54 Å and 4 La at 3.40 Å [distorted AsIr₄La₄ triangular dodecahedron]"}, "lowest_mixture_of_other_formulas": [{"formula": "La2Ir3Sb4", "space_group": "Pnma", "share_of_atoms": 0.45, "formation_energy_eV_per_atom": -0.86, "structure_is_from": "the Materials Project"}, {"formula": "LaAs", "space_group": "Fm-3m", "share_of_atoms": 0.2, "formation_energy_eV_per_atom": -1.838, "structure_is_from": "the Materials Project"}, {"formula": "Ir", "share_of_atoms": 0.2}, {"formula": "IrSb2", "space_group": "P2_1/c", "share_of_atoms": 0.15, "formation_energy_eV_per_atom": -0.434, "structure_is_from": "the Materials Project"}], "energy_above_that_mixture_meV_per_atom": 42}, "structure": {"cell": {"a": 4.485, "c": 10.487}, "sites": [["La", "2g", 0, 0.5, 0.2557], ["Ir", "1a", 0, 0, 0], ["Ir", "1b", 0.5, 0.5, 0], ["Ir", "2g", 0, 0.5, 0.6147], ["Sb", "1c", 0.5, 0.5, 0.5], ["Sb", "2g", 0, 0.5, 0.8617], ["As", "1d", 0, 0, 0.5]], "relaxed_in": "r²SCAN", "before_relaxation": {"source": "a calculated one from the Alexandria database", "space_group": "P-4m2", "cell": {"a": 4.504, "c": 10.559}, "sites": [["La", "2g", 0, 0.5, 0.2544], ["Ir", "1a", 0, 0, 0], ["Ir", "1b", 0.5, 0.5, 0], ["Ir", "2g", 0, 0.5, 0.6165], ["Sb", "1c", 0.5, 0.5, 0.5], ["Sb", "2g", 0, 0.5, 0.8618], ["As", "1d", 0, 0, 0.5]]}}, "notes_on_the_results": {"notes": ["The formation energy is relative to double hcp La, fcc Ir, rhombohedral Sb and black As (not its usual form).", "Weak moments appear on a coarse mesh of k-points, but the finest leaves only a net 0.07 μB in its cell of 10 atoms, which counts as a trace."]}, "run_times": {"relaxation_and_ground_state": ["The learned potential PET-MAD, first guess at the structure, which DFT may not use (10 atoms): 11 s on 4 vCPUs (AMD EPYC).", "Our DFT code, r²SCAN single point, 7 runs: from 13 s (10 atoms, 144 k-points, light settings) to 2.5 min (20 atoms, 72 k-points, spin-polarised, light settings) on 4 vCPUs (AMD EPYC), summing to 4.9 min.", "Our DFT code, r²SCAN single point, 3 runs (spin-polarised): from 21 s to 31 s (both of those: 20 atoms, 72 k-points, light settings) on 16 vCPUs (AMD EPYC), summing to 78 s.", "Our DFT code, r²SCAN relaxation, 2 runs (10 atoms, 192 k-points, spin-polarised, 8 steps): 40 to 41 s each on 16 vCPUs (AMD EPYC).", "Our DFT code, r²SCAN single point with band energies (10 atoms, 216 k-points, bands at 121 k-points): 13 s on 16 vCPUs (AMD EPYC).", "Our DFT code, r²SCAN single point with density of states (10 atoms, 147 k-points, 1,176-point k-mesh for the density of states): 14 s on 16 vCPUs (AMD EPYC).", "Our DFT code, r²SCAN+SOC single point with density of states (10 atoms, 147 k-points, 1,176-point k-mesh for the density of states): 50 s on 16 vCPUs (AMD EPYC).", "Together these used 83 vCPU-minutes."]}}